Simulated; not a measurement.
{"formula": "Hf2N2S", "space_group": "P-3m1", "property": "point defect", "of": {"defect": "S vacancy"}, "method": {"name": "HSE06 supercell at one k-point, with the atoms held where r²SCAN left them after a search in PBEsol, and corrected for its size", "program": "VASP 6.6.1, with our DFT code for the band gap and the permittivities, and pydefect 0.10.1 for the correction", "known_error": "Seven anion vacancies' levels were 0.5 eV from measured ones on average."}, "notes": ["Charges from +2 to 0 were calculated, in a supercell of 60 atoms whose images lie 9.6 Å apart. There, at one mean-value k-point, away from Γ, VASP relaxed five defect structures with PBEsol, and then, with r²SCAN, the best at each charge that the defect held. A relaxation stops, often at its first step in the second functional, once it is predicted to gain under 4 meV more in the first or 8 meV in the second, and that gain is counted. One that runs out of steps may have up to 50 meV left. The size correction (after Kumagai and Oba) uses a static permittivity of 21 to 25 by axis.", "VASP then ran HSE06 on three of the defect's structures and on the perfect cell, with the atoms held. Those are the states that were stable in r²SCAN or might become so, and the hybrid hasn't tested any other charge. The valence-band top is the perfect cell's highest level, moved by r²SCAN's step from its k-point to the true top, and the gap of 1.8 eV is HSE06's by our DFT code. These values leave out spin–orbit coupling, which hardly changes the ground state's gap.", "The remaining notes are on the crystal's structure and ground state.", "A real form can lie above another if it is made at high pressure or temperature. DFT can also misrank two forms, as r²SCAN puts rutile above anatase, and hcp Co above bcc.", "The gap in r²SCAN is typically 20 to 30% too narrow, by our tests."], "caution": "Some of these results are doubtful; see the notes after them.", "structure": {"cell": {"a": 3.579, "c": 6.418}, "sites": [["Hf", "2d", "1/3", "2/3", 0.2966], ["N", "2d", "1/3", "2/3", 0.6342], ["S", "1a", 0, 0, 0]], "relaxed_in": "r²SCAN", "starting_structure": "a calculated one from the Materials Project"}, "values": {"host_band_gap_eV": 1.76, "stable_charges": [2, 1, 0], "further_charges_may_be_stable": true, "transition_levels": [{"charges": "+2/+1", "above_valence_band_eV": 1.28, "below_conduction_band_eV": 0.49}, {"charges": "+1/0", "above_valence_band_eV": 1.61, "below_conduction_band_eV": 0.16}]}, "ground_state": {"method": "r²SCAN", "program": "our DFT code", "energy_above_hull_meV_per_atom": 15, "magnetic_order": "none"}, "notes_on_the_results": {"notes": ["As the Fermi level rises through the gap, the defect's charge goes from +2 to +1, then 0. (+2/+1) lies 1.28 eV above the valence-band top and 0.49 eV below the conduction-band bottom. (+1/0) lies 1.61 eV above the valence-band top and 0.16 eV below the conduction-band bottom. No negative state was found to be stable in the gap.", "Counting from the valence-band top, the study from r²SCAN's energies, in the same gap, has (+2/+1) at 1.20 eV; (+1/0) at 1.54 eV.", "At a charge of +2, its 6 nearest Hf (at first 2.81 Å away) move about 0.15 Å outwards, and its 6 nearest N (at first 3.13 Å away) move about 0.1 Å inwards. At a charge of +1, with one unpaired electron and 66% of the atoms' spin on six Hf, its 6 nearest Hf (at first 2.81 Å away) move about 0.05 Å outwards, and its 6 nearest N (at first 3.13 Å away) move about 0.05 Å inwards. At a charge of 0, its 6 nearest Hf (at first 2.81 Å away) move by under 0.05 Å on average, and its 6 nearest N (at first 3.13 Å away) move about 0.05 Å inwards.", "No run was made at a negative charge, since the search stops where PBEsol shows no level of the defect's own for more electrons, so such a state isn't ruled out.", "The remaining notes are on the crystal's structure and ground state.", "The crystal lies 15 meV per atom above another structure of this formula, one built by analogy with a form of Zr₂N₂S, in space group P6_3/mmc."]}, "run_times": {"this_property": ["Our DFT code, r²SCAN single point (5 atoms, 196 k-points): 5 s on 4 vCPUs (AMD EPYC).", "Our DFT code, HSE06 single point (5 atoms, 243 k-points): 13 s on 16 vCPUs (AMD EPYC).", "Our DFT code, r²SCAN single point with band energies (5 atoms, 320 k-points, bands at 4 k-points): 5 s on 4 vCPUs (AMD EPYC).", "Our DFT code, r²SCAN DFPT Γ-point phonons, permittivity and Born charges with their ground state (5 atoms, 243 k-points, further k-points of its own for the field's response): 32 s on 4 vCPUs (AMD EPYC).", "pydefect, finite-size charge corrections, 7 runs: 2 to 3 s each on 4 vCPUs (AMD EPYC), summing to 15 s.", "Its runs, timed or not, include those on the perfect crystal, and the semilocal search for the defect's structures."]}}